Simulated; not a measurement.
{"formula": "MgCd2Se2S", "space_group": "Cmc2_1", "property": "band gap under pressure", "method": {"name": "r²SCAN+rVV10, from cells of slightly less and more volume with the shape and atoms relaxed, at 0 K", "program": "dft", "known_error": "In our tests of r²SCAN on nine mostly stiff crystals without moments, the gap's dE/d ln V was on average 1.0 eV from the measured one and its dE/dP 7 meV per GPa, though a soft crystal's error per GPa can be many times that."}, "notes": ["The remaining notes are on the crystal's structure and ground state.", "The gap in r²SCAN+rVV10 is typically 20 to 30% too narrow, by our tests."], "values": {"gap_slope_with_pressure_meV_per_GPa": 54.6, "gap_slope_with_log_volume_eV": -3.04, "least_direct_gap_slope_with_log_volume_eV": -3.04, "hydrostatic_bulk_modulus_GPa": 55.7}, "structure": {"cell": {"a": 12.679, "b": 7.286, "c": 6.844}, "sites": [["Mg", "4a", 0, 0.153, 0], ["Cd", "8b", 0.1608, 0.3266, 0.4818], ["Se", "8b", 0.1607, 0.327, 0.869], ["S", "4a", 0, 0.1538, 0.3571]], "relaxed_in": "r²SCAN+rVV10", "starting_structure": "a calculated one from the Alexandria database"}, "ground_state": {"method": "r²SCAN+rVV10", "program": "dft", "energy_above_hull_meV_per_atom": 42, "band_gap_eV": 1.96, "magnetic_order": "none"}, "notes_on_the_results": {"notes": ["With 2% less and more volume (steps of 0.02 in ln V), and the shape and atoms relaxed, the pressure changes by +1.16 and −1.07 GPa, which is a bulk modulus of 55.7 GPa. Each 1% of volume changes a by 0.33%, b by 0.34% and c by 0.32%.", "The r²SCAN+rVV10 gap changes by +60 meV when squeezed and by −61 meV when stretched, so dE/d ln V is −3.04 eV and dE/dP is 54.6 meV per GPa.", "The gap stays direct, so the least direct gap has nearly the same slope."]}, "run_times": {"this_property": ["r²SCAN+rVV10 relaxation in a fixed cell, 6 runs (12 atoms, 120 k-points): from 14 s (1 step) to 35 s (5 steps) on 16 vCPUs (AMD EPYC), summing to 2.5 min.", "r²SCAN+rVV10 single point with band energies, 3 runs (12 atoms, 36 k-points, bands at 39 k-points): 12 to 14 s each on 16 vCPUs (AMD EPYC), summing to 38 s.", "Together these used 50 vCPU-minutes."]}}